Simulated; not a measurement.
{"formula": "BiBO3", "space_group": "P2_1/c", "property": "point defect", "of": {"defect": "F on O's site", "site": ["O", "4e", 0.1651, 0.6229, 0.4663]}, "method": {"name": "r²SCAN supercell at one k-point, searched from several starting structures in PBEsol, corrected for its size, and set against HSE06's band edges", "program": "VASP 6.6.1, with our DFT code for the band edges and the permittivity, and pydefect 0.10.1 for the correction"}, "notes": ["Only the nearest neighbours are listed, so longer bonds may be left out. In such a compound of Bi, HSE06's gap may be too wide as well as too narrow, and the levels' depths err with it. The edges' error also passes into the formation energies of charged states, and of those with a shallow or localised carrier.", "The remaining notes are on the crystal's structure and ground state.", "With spin–orbit coupling a gap in r²SCAN is usually too narrow, so it needn't be nearer the real one than the gap without."], "structure": {"cell": {"a": 6.616, "b": 5.052, "c": 8.321, "beta": 109.25}, "sites": [["Bi", "4e", 0.2414, 0.2395, 0.1237], ["B", "4e", 0.2895, 0.7472, 0.8878], ["O", "4e", 0.1651, 0.6229, 0.4663], ["O", "4e", 0.2614, 0.0223, 0.363], ["O", "4e", 0.4296, 0.615, 0.3281]], "relaxed_in": "r²SCAN", "starting_structure": "a measured one from the Crystallography Open Database"}, "values": {"host_band_gap_eV": 4.43, "stable_charges": [1, -1], "further_charges_may_be_stable": true, "transition_levels": [{"charges": "+1/-1", "above_valence_band_eV": 3.17, "below_conduction_band_eV": 1.25}], "formation_energy_with_fermi_level_at_valence_band_top_eV": {"+1": -1.01, "0": 2.22, "-1": 5.34}, "formation_energy_with_fermi_level_in_mid_gap_eV": 1.21, "growth_for_these_energies": {"favours_the_defect": "most", "chemical_potentials_from_elements_at_0_K_eV": {"F": -3.63, "O": -2.21}, "in_equilibrium_with": ["elemental Bi", "solid Bi₄O₃(BO₃)₂ from the Materials Project", "solid Bi₃B₅O₁₂ from the Materials Project", "solid BiOF from the Materials Project"]}, "capture_of_a_carrier": {"charge_before": -1, "captures": "hole", "zero_phonon_line_eV": 3.12, "relaxation_energy_eV": 1.4, "mean_phonon_energy_meV": 62, "huang_rhys_factor": null, "classical_barrier_to_nonradiative_capture_eV": 0.53, "emission_peak_if_radiative_eV": 1.72, "emission_width_at_300_K_eV": 0.76}}, "ground_state": {"method": "r²SCAN", "program": "our DFT code", "energy_above_hull_meV_per_atom": 0, "magnetic_order": "none"}, "notes_on_the_results": {"notes": ["Charges from +1 to −1 were calculated, in a supercell of 80 atoms whose images lie 10.1 Å apart. There, at one mean-value k-point, away from Γ, VASP relaxed 13 defect structures with PBEsol, and then, with r²SCAN, the best at each charge that the defect held. A relaxation stops, often at its first step in the second functional, once it is predicted to gain under 4 meV more in the first or 8 meV in the second, and that gain is counted. One that runs out of steps may have up to 50 meV left. The size correction (after Kumagai and Oba) uses a static permittivity of 12 to 24 by axis. Of three sites it is on the one that is lowest at a charge of +1, by 0.02 and 0.06 eV in PBEsol. Its other charges were started only there, and on another site its levels may differ.", "Aligned by the mean electrostatic potential, HSE06's valence-band top lies 0.51 eV below r²SCAN's, and its conduction-band bottom 0.25 eV above r²SCAN's, whose gap is 3.67 eV with the supercell's settings. These values leave out spin–orbit coupling, which narrows the ground state's gap by 0.46 eV. Unless it is said below, a deep level stays put while those edges move, so its depth changes by that edge's shift.", "The level (+1/−1) takes more than one electron at once, but there the charge 0 lies 0.05 eV higher, so near that a negative U isn't shown.", "At a charge of +1, it has 1 B at 1.43 Å, where O had 1 B at 1.37 Å. At a charge of −1, it has 1 B at 1.49 Å, where O had 1 B at 1.37 Å, and lies 1.7 Å off the site.", "At a charge of −1 the defect can capture a hole from the valence-band top, which frees 3.12 eV. The atoms then move, by 6.6 amu^½ Å in mass-weighted distance, and give 1.40 eV to phonons, so the emission peaks at 1.72 eV. Of that relaxation, 0.33 eV is the correction for the cell's size, mostly for the ions' polarisation beyond it. The motion and its forces are only those within the cell. By the forces that set off that motion, the phonons' mean energy is 62 meV, and so the Huang–Rhys factor is 22. That makes the band 0.69 eV wide at half its height in the cold, and 0.76 eV at 300 K. The two states' parabolas cross 0.53 eV up, which is the classical barrier to capture without light. Any error in HSE06's gap passes into these energies. This capture is at the level (0/−1), 3.12 eV above the valence-band top and 1.31 eV below the conduction-band bottom. That isn't among the levels above, since the state at a charge of 0 misses being stable by 0.05 eV where it comes nearest. In that state, with one unpaired electron and 76% of the atoms' spin on one Bi, it has 1 B at 1.42 Å, where O had 1 B at 1.37 Å, and lies 1.5 Å off the site. Stiff modes rule the phonons' mean energy, and far softer ones the atoms' motion, so that Huang–Rhys factor can't be trusted. In our tests in GaN, this method's emission peaks were 0.15 to 0.9 eV too low.", "F₂ and O₂ are taken as no richer than at 1000 K and 1 bar, and all else is at 0 K. With the Fermi level less than 1.01 eV above the valence-band top its energy is below zero, so it would form until it had pushed the Fermi level back.", "The remaining notes are on the crystal's structure and ground state.", "Without spin–orbit coupling, a wide gap in r²SCAN of an oxide of Bi is typically within about 10% of the measured edge of absorption."], "on_the_method": {"known_error": "Twenty donors' levels were 0.15 eV from measured ones on average, but the seven deeper than 0.1 eV were 0.4 off and the worst 1.4; formation energies were 0.5 eV off for Schottky and Frenkel pairs, nearly all in halides, and a like calculation of neutral oxygen vacancies was 0.8 eV off."}}, "run_times": {"this_property": ["Our DFT code, r²SCAN single point, 2 runs (20 atoms): 7 s (36 k-points) and 19 s (150 k-points) on 4 vCPUs.", "Our DFT code, HSE06 single point with band energies (20 atoms, 24 k-points, bands at 3 k-points): 1.8 min on 16 vCPUs (Intel Xeon).", "Our DFT code, r²SCAN single point with band energies (20 atoms, 72 k-points, bands at 4 k-points): 21 s on 4 vCPUs (AMD EPYC).", "Our DFT code, r²SCAN DFPT Γ-point phonons, permittivity and Born charges with their ground state (20 atoms, 36 k-points, further k-points of its own for the field's response): 41 s on 16 vCPUs (AMD EPYC).", "pydefect, finite-size charge corrections, 13 runs: 1 to 3 s each on 4 vCPUs (AMD EPYC), summing to 29 s.", "Its runs, timed or not, include those on the perfect crystal, and any on an element, but not those behind its hull of competing phases."]}}